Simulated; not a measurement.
{"formula": "AgFeO2", "space_group": "R-3m", "property": "effective masses", "method": {"name": "r²SCAN+U without spin–orbit coupling or phonons, as the bare bands' conductivity masses, averaged over each edge's carriers at 300 K", "program": "The DFT code and BoltzTraP2 26.3.1", "known_error": "We have no test on magnets, whose masses depend strongly on the functional and the U."}, "notes": ["A carrier's mass is the harmonic mean over directions.", "The distance to the next band is the least at one k-point, among the states within 0.1 eV of the edge.", "The masses are averaged over magnetic domains.", "The moments are held in their order, which a real crystal may have lost at 300 K. Another order, even of nearly the same energy, can halve or double a heavy mass.", "The magnetic cell is 4 times as large as the crystal's primitive cell. That folds the bands, so the next band can be the same one, brought from another wavevector.", "These masses can depend strongly on the U, and with the same U two codes differed by a quarter in one of our tests. Real carriers in such a crystal may hop as small polarons, which are left out.", "The remaining notes are on the crystal's structure and ground state.", "In our tests on oxides, the gap in r²SCAN with a U missed measured ones by 0.5 eV on average, and was about as often too wide as too narrow.", "r²SCAN+U can choose the wrong magnetic order, or give one to a crystal that really has none."], "caution": "The crystal's structure or ground state is in some doubt; see the notes after the results.", "values": {"electron_mass_mₑ": 1.3, "electron_masses_by_direction_mₑ": {"in the ab plane": 1.9, "along c": 0.78}, "electron_density_of_states_mass_mₑ": 1.6, "effective_density_of_conduction_states_at_300_K_per_cm3": 5.2e+19, "distance_to_the_next_conduction_band_of_its_spin_eV": 0.02, "hole_mass_mₑ": 1.8, "hole_masses_by_direction_mₑ": {"in the ab plane": 1.6, "along c": 2.1}, "hole_density_of_states_mass_mₑ": 3.7, "effective_density_of_valence_states_at_300_K_per_cm3": 1.8e+20, "distance_to_the_next_valence_band_of_its_spin_eV": 0.05}, "structure": {"cell": {"a": 3.043, "c": 18.672}, "sites": [["Ag", "3a", 0, 0, 0], ["Fe", "3b", 0, 0, 0.5], ["O", "6c", 0, 0, 0.1118]], "relaxed_in": "r²SCAN+U (U = 2.5 eV on Fe)", "starting_structure": "a measured one from the Crystallography Open Database"}, "ground_state": {"method": "r²SCAN+U", "program": "dft", "energy_above_hull_meV_per_atom": 0, "magnetic_order": "antiferromagnetic"}, "notes_on_the_results": {"notes": ["The remaining notes are on the crystal's structure and ground state.", "In its magnetic order, a distortion strains the crystal by up to 0.2%, which is averaged out in the structure that is given."]}, "run_times": {"this_property": ["r²SCAN+U single point with band energies, 6 runs (16 atoms, 256 k-points, spin-polarised): from 16 s (bands at 1 k-point) to 44 s (bands at 320 k-points) on 16 vCPUs (AMD EPYC), summing to 3.1 min.", "BoltzTraP2, band interpolation and Boltzmann transport (16 atoms, 16 bands, 593 irreducible k-points): 12 s on 4 vCPUs (AMD EPYC).", "Together these used 51 vCPU-minutes."]}}